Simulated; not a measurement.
{"step": "CH3CO* → CH3* + CO*", "face": "W(110)", "about": "Part of a network of reactions for the thermal atomic layer deposition of W on itself. The slab was cut from the crystal at rev-vdW-DF2's lattice (a = 3.172 Å), and is 6.7 Å thick, with its lowest 50% of atoms held. In rev-vdW-DF2's tests of this slab with Cl, CO and an adatom, a finer k-mesh than the energies' moved an energy of adsorption by up to 0.04 eV (2.1%), a wider cell (where the site was the same) by 0.010 eV (0.5%), and more held layers by 0.02 eV (0.8%), where the percentages are of those energies' mean size.", "method": "Plane-wave PAW DFT in our DFT code. rev-vdW-DF2 made the structures and vibrations, from starts that learned potentials proposed, and r²SCAN+rVV10, optB88-vdW and RPBE are single points on those structures. optB88-vdW is close kin to rev-vdW-DF2, so their agreement shows little, and RPBE has no dispersion, so it binds large fragments too weakly. A star marks what is adsorbed. Each fragment is alone in its cell on a clean face, where a film that grows is crowded and rough. Energies are electronic, with no zero-point energy unless they say so. The slab is W64, with its lowest 32 atoms held, in a cell of 1.14 nm² by 22.5 Å, with a dipole correction. Its k-mesh is 3×3 for structures and 3×3 for energies, which are extrapolated from a Gaussian smearing of 0.2 eV. Each energy had a search for lower electronic states. rev-vdW-DF2's also tested for a magnet, and the other methods have spin only where it found one. Wavenumbers are with the slab held still, so by the reduced mass the stretch of a bond to one of its atoms is too low, by up to about half where that atom is much the lighter. Reactants and products are each at their lowest found, and apart, from runs that aren't among those timed here. Atoms count as bonded within 1.22 times the sum of their covalent radii plus 0.1 Å, and hollows of different stacking aren't told apart.", "search": "The learned potential PET-MAD began 18 scans and 40 guesses with the bonds half made, and refined the lowest, which it also tried at 24 other places. Another learned potential climbed from 32 copies of the lowest tops. DFT tried 4 of the lowest paths, and a lower one may exist. Moves between sites and conformers are taken to be faster than the step. One calculator jumped between all these structures, which is the likely cause of any warning on its trajectory's energy.", "known_errors": ["Against 15 barriers of small molecules on Ru, Rh, Ir and NiAl, derived from measurements (three are those of functionals that match molecular beams, one of them RPBE), the mean absolute error was 0.41 eV (46% of the mean size) in rev-vdW-DF2, 0.50 (55%) in r²SCAN+rVV10, 0.35 (39%) in optB88-vdW and 0.16 (18%) in RPBE. On average rev-vdW-DF2 put the 7 from the gas 0.56 eV (77%) too low, the 5 splittings on the surface 0.29 eV (31%) too low and the 3 recombinations 0.28 eV (22%) too high. In rev-vdW-DF2, 29 differences between them of over 0.2 eV (0.87 on average) were 58% off, and 86% had the right sign. So rev-vdW-DF2 missed our pass mark (0.2 eV and 25%, with differences under 50% off and 85% right in sign). RPBE met it. Trends between faces are barely tested. No measured case had a halogen, a precursor or a large ligand, or was on Mo or a silicide.", "A random 162 steps were searched again on PET-MAD alone, about three times as hard and from another seed. In rev-vdW-DF2 its top was over 0.1 eV lower (about 14% of a typical barrier) in 24, and that much higher in 11. Only 10 of the lower ones were converged saddles that lead to the products, and those were at most 0.5 eV lower.", "As a test of the program alone, VASP made r²SCAN+rVV10 single points on the same structures for 1099 steps of smaller fragments without spin. Its barriers differed from our DFT code's by a mean 0.004 eV (0.6% of their mean size), and by at most 0.03."], "outcome": "The top is a saddle that was converged on DFT's forces, with a negative curvature along its mode. DFT relaxations from its two sides gave the structures before and after it. Those could stop at 0.05 eV/Å, so either may be a shelf and no true minimum.", "top_above_the_reactants_eV": {"rev-vdW-DF2": 1.49, "r²SCAN+rVV10": 1.53, "optB88-vdW": 1.51, "RPBE": 1.49, "range": "0.04 eV, 3% of their mean size (0.04 eV without RPBE)"}, "reaction_energy_eV": {"rev-vdW-DF2": 0.08, "r²SCAN+rVV10": -0.08, "optB88-vdW": 0.16, "RPBE": 0.04, "range": "0.24 eV, of values near zero (0.24 eV without RPBE)", "signs": "differ"}, "rates": {"about": "By transition-state theory, at kT/h over the highest in free energy of the top and the two sides, with no tunnelling, diffusion or count of equivalent paths. Where two fragments meet, a constant is per site, and is to be multiplied by both coverages. The adsorbate's atoms vibrate harmonically on a rigid slab, with imaginary modes and those under 50 cm⁻¹ raised to that, which understates the entropy of what is loosely bound.", "°C": [200, 300, 400], "forward": {"rev-vdW-DF2_zero_point_change_to_the_top_eV": -0.1, "rev-vdW-DF2_prefactor_over_the_top_at_300_°C_per_s": "1.4e+13", "log10_rate_constant_per_s": {"rev-vdW-DF2": [-1.8, 0.9, 2.8], "r²SCAN+rVV10": [-2.1, 0.6, 2.5], "optB88-vdW": [-2.0, 0.7, 2.7], "RPBE": [-1.8, 0.9, 2.8], "range": [0.3, 0.3, 0.3], "range_without_RPBE": [0.3, 0.3, 0.3]}}, "backward": {"rev-vdW-DF2_zero_point_change_to_the_top_eV": 0.02, "rev-vdW-DF2_prefactor_over_the_top_at_300_°C_per_s": "1.0e+13", "log10_rate_constant_per_s": {"rev-vdW-DF2": [-2.4, 0.4, 2.3], "r²SCAN+rVV10": [-4.4, -1.4, 0.8], "optB88-vdW": [-1.7, 0.9, 2.7], "RPBE": [-2.8, 0.0, 2.0], "range": [2.7, 2.3, 1.9], "range_without_RPBE": [2.7, 2.3, 1.9]}}}, "in_rev-vdW-DF2": {"apart": {"CH3CO*": "C to 3 W; O to 2 W", "CH3*": "C to 3 W", "CO*": "C to 2 W; O to 1 W"}, "along_the_path": {"before": {"eV_against_the_top_on_the_structures_mesh": -1.49, "parting_C1–C5_Å": 1.51, "bonded": "C to 3 W; O to 2 W"}, "top": {"eV_against_the_top_on_the_structures_mesh": 0.0, "parting_C1–C5_Å": 2.17, "bonded": "C to 1 W; C to 4 W; O to 2 W"}, "after": {"eV_against_the_top_on_the_structures_mesh": -1.36, "parting_C1–C5_Å": 4.15, "bonded": "C to 3 W (×2); O to 2 W"}}, "at_the_top": {"bonds_to_the_slab_Å": {"C1–W(s)": [2.35], "C5–W(s)": [2.04, 2.23, 2.29, 2.67], "O6–W(s)": [2.17, 2.35]}, "own_bonds_Å": {"C1–H2": 1.11, "C1–H3": 1.09, "C1–H4": 1.09, "C5–O6": 1.34}, "bader_charge_e": -1.36, "bader_charges_e": {"C1": -0.29, "H2": 0.03, "H3": 0.04, "H4": 0.04, "C5": -0.09, "O6": -1.08}, "work_function_eV": {"clean": 5.02, "with_it": 4.87}, "d_band_centre_of_the_bonded_atoms_when_clean_eV": 0.0, "largest_move_of_a_slab_atom_Å": 0.2, "wavenumbers_cm-1": "477i 101 153 174 258 300 333 378 453 641 733 1101 1133 1334 1390 2866 3019 3086", "structure_Å": "C1 0.00 0.00 2.52; H2 0.90 -0.65 2.54; H3 -0.85 -0.54 2.96; H4 0.23 0.92 3.07; C5 -1.28 1.18 1.24; O6 -2.50 1.03 1.77; W(s) 0.28 -0.13 0.20; W(s) -0.53 2.58 -0.04; W(s) -3.35 2.43 0.10; W(s) -2.48 -0.23 0.00"}}, "run_times": ["a search for a fragment's poses with the learned potential PET-MAD (70 atoms): 267 s on 16 vCPUs (AMD EPYC).", "a search for a step's saddles with the learned potential PET-MAD (70 atoms): 1,219 s on 16 vCPUs (Intel Xeon).", "rev-vdW-DF2 search for a saddle and its ends in our DFT code, with the learned potential PET-MAD choosing the steps, 2 runs (70 atoms): 912 to 3,294 s each on 16 vCPUs (AMD EPYC, Intel Xeon).", "rev-vdW-DF2 relaxation of a slab in our DFT code (64 atoms): 78 s on 16 vCPUs (Intel Xeon).", "rev-vdW-DF2 single point on a slab in our DFT code, with a search for lower electronic states, 3 runs (64 to 70 atoms): 35 to 337 s each on 16 vCPUs (AMD EPYC).", "r²SCAN+rVV10 single point on a slab in our DFT code, with a search for lower electronic states, 2 runs (64 to 70 atoms): 196 to 235 s each on 16 vCPUs (AMD EPYC, Intel Xeon).", "optB88-vdW single point on a slab in our DFT code, with a search for lower electronic states, 2 runs (64 to 70 atoms): 75 to 138 s each on 16 vCPUs (AMD EPYC, Intel Xeon).", "RPBE single point on a slab in our DFT code, with a search for lower electronic states, 2 runs (64 to 70 atoms): 36 to 41 s each on 16 vCPUs (AMD EPYC).", "searches for saddles and their ends with a learned potential, and not DFT (70 atoms): 18 s on one shared H100.", "rev-vdW-DF2 force constants of an adsorbate by finite differences in our DFT code (70 atoms): 943 s on 16 vCPUs (AMD EPYC)."]}